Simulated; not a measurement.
{"material": "amorphous InGaZnO₄", "defect": "Os in place of In", "method": "These results are calculated by density functional theory, in the hybrid HSE06 unless a key names another functional. The film is modelled by 6 periodic cells, with no surface, which were chosen from 8 for a low energy and a wide gap. First the learned potential PET-MAD-S 1.6 quenched them from the melt at about 60 K/ps, with springs to keep hot anions from pairing. r²SCAN then aged each by keeping whichever of over 100 local disturbances lowered it, and r²SCAN+rVV10 relaxed it to zero stress. Plain r²SCAN then relaxed its atoms once more. Each site is a random In atom of a cell. The film only relaxes about the defect, and isn't melted or annealed with it, so an impurity that was there during growth may be bonded otherwise. Our plane-wave PAW DFT code relaxed each charge at fixed volume and spin, first in r²SCAN (500 eV) from distorted starts and from the neighbouring charges' structures, and then in HSE06 (450 eV) from the best of those, at the k-point (¼, ¼, ¼), with Γ too for the band edges. Spin–orbit coupling and zero-point motion are left out. Charged cells have Kumagai and Oba's correction, and vertical levels that of Gake et al., both in our own code, with the film's dielectric constants from perturbation theory in r²SCAN, at Γ in one to three of its cells.", "known_error": "In our tests, mostly on vacancies, H and main-group guests in oxides and nitrides, a site's thermodynamic level in HSE06 moved by 0.05 eV in VASP at the same structures (root mean square), by 0.2 in a cell four times as large, and by 0.2 with 60% more starts, which moved a mean of six sites by 0.1. Most hardly moved, and a few by 1 eV or more. Those starts moved HSE06's vertical levels by 0.4 eV, and formation energies in both HSE06 and r²SCAN by 0.2, apart from two sites in Si₃N₄. Where we compared them, HSE06's gaps of such cells lay from about 1.5 eV under measured ones (SiO₂ and AlN) to about 1 over (Nb₂O₅), so whether a level near an edge is in a real film's gap isn't settled.", "check_against_measurements": "In HSE06, eleven vertical levels in amorphous oxides were 0.9 eV from measured absorption, photoemission and detrapping energies (root mean square), which misses our bar of 0.6, though an absorption also has the attraction that these leave out. The error in a change was 1.2 eV, against 2.1 for predicting none. HSE06's thermodynamic levels in two silicate glasses failed against redox potentials in melts: under 80% of pairs were in order, and changes were worse than predicting none. A melt compensates each charge and these cells don't, and the errors follow the defect's charge, by about 1 eV for each unit.", "definitions": "A level is the Fermi level at which two relaxed charges are equal in energy, whatever barrier lies between them. A vertical level keeps the atoms of its first charge, and has no attraction between electron and hole. Each method's edges are its own highest filled and lowest empty levels of the same cell with nothing added. They can be tail states, and they and the film's own traps can lie on the miscoordinated atoms that a fast quench leaves. U is the level at which a charge gains an electron less that at which it loses one. It is given only at sites where every carrier is on or beside the defect, and the spin on the Os changes in both steps with no bond between anions made or broken, so its mean needn't be the difference of the mean levels. A carrier counts as spread if under about half of it lies in a sphere of 15 atoms' volume. So small a cell can't hold a shallow, hydrogen-like state. A state with no unpaired electron is spin-restricted. Each method has its own state of each charge, which is the lowest that it found, except that one with a spread carrier has to be 0.7 eV lower to count, and one with a carrier trapped elsewhere 0.5 eV. Charges that weren't tried can be lower, as the film itself can trap further carriers. A bond is any contact within 0.45 Å of the covalent radii's sum that no third atom bridges at over 80°. Formation energies have the Fermi level at the method's own valence edge, and exchange atoms with hcp Os and tetragonal In. They leave out what the glass itself gained, where undoing the defect shows a gain. If the Os held all the change, its formal valence would be the charge plus 3.", "charges_tried": ["+3", "+2", "+1", "0", "−1"], "sites": 6, "levels": [{"charges": "+3/+2", "above_valence_edge_in_hse06_ev": {"mean": 0.92, "standard_deviation": 0.38, "sites": 6}, "below_conduction_edge_in_hse06_ev": {"mean": 1.77, "standard_deviation": 0.34, "sites": 6}, "above_valence_edge_by_site_in_hse06_ev": [1.3, 0.47, 0.58, 0.83, 0.92, 1.42], "above_valence_edge_in_r2scan_ev": {"mean": 0.31, "standard_deviation": 0.35, "sites": 6}}, {"charges": "+2/+1", "above_valence_edge_in_hse06_ev": {"mean": 2.11, "standard_deviation": 0.34, "sites": 6}, "below_conduction_edge_in_hse06_ev": {"mean": 0.59, "standard_deviation": 0.33, "sites": 6}, "above_valence_edge_by_site_in_hse06_ev": [1.88, 1.77, 2.1, 2.03, 2.12, 2.74], "above_valence_edge_in_r2scan_ev": {"mean": 1.36, "standard_deviation": 0.38, "sites": 6}}, {"charges": "+1/0", "above_valence_edge_in_hse06_ev": {"mean": 3.13, "standard_deviation": 0.23, "sites": 5}, "below_conduction_edge_in_hse06_ev": {"mean": -0.4, "standard_deviation": 0.21, "sites": 5}, "above_valence_edge_by_site_in_hse06_ev": [2.95, 3.04, 3.0, 3.52, null, 3.11], "above_valence_edge_in_r2scan_ev": {"mean": 2.22, "standard_deviation": 0.23, "sites": 4}, "notes_on_hse06": ["At 5 of the 6 sites it lies above the conduction edge, so charge 0 is at best metastable.", "At 1 of the 6 sites there is no value, as a carrier is spread over the cell at charge 0."]}, {"charges": "0/−1", "above_valence_edge_in_hse06_ev": {"mean": 3.77, "standard_deviation": 0.26, "sites": 4}, "below_conduction_edge_in_hse06_ev": {"mean": -1.05, "standard_deviation": 0.33, "sites": 4}, "above_valence_edge_by_site_in_hse06_ev": [3.78, 3.96, 3.94, 3.39, null, null], "above_valence_edge_in_r2scan_ev": {"mean": 2.7, "standard_deviation": 0.14, "sites": 3}, "notes_on_hse06": ["At 4 of the 6 sites it lies above the conduction edge, so charge −1 is at best metastable.", "At 1 of the 6 sites there is no value, as a carrier is spread over the cell at charge 0 and −1.", "At 1 of the 6 sites there is no value, as a carrier is spread over the cell at charge −1."]}, {"charges": "+1/−1", "above_valence_edge_in_hse06_ev": {"mean": 3.45, "standard_deviation": 0.06, "sites": 4}, "below_conduction_edge_in_hse06_ev": {"mean": -0.73, "standard_deviation": 0.13, "sites": 4}, "above_valence_edge_by_site_in_hse06_ev": [3.37, 3.5, 3.47, 3.45, null, null], "above_valence_edge_in_r2scan_ev": {"mean": 2.47, "standard_deviation": 0.06, "sites": 4}, "notes_on_hse06": ["At 4 of the 6 sites it lies above the conduction edge, so charge −1 is at best metastable.", "At 2 of the 6 sites there is no value, as a carrier is spread over the cell at charge −1."]}], "vertical_levels": [{"from_charge": "+3", "to_charge": "+2", "above_valence_edge_in_hse06_ev": {"mean": 2.1, "standard_deviation": 0.31, "sites": 6}, "below_conduction_edge_in_hse06_ev": {"mean": 0.59, "standard_deviation": 0.26, "sites": 6}, "above_valence_edge_by_site_in_hse06_ev": [2.22, 1.87, 1.67, 2.43, 1.98, 2.41]}, {"from_charge": "+2", "to_charge": "+3", "above_valence_edge_in_hse06_ev": {"mean": -0.07, "standard_deviation": 0.45, "sites": 6}, "below_conduction_edge_in_hse06_ev": {"mean": 2.76, "standard_deviation": 0.41, "sites": 6}, "above_valence_edge_by_site_in_hse06_ev": [0.46, -0.53, -0.36, -0.35, -0.16, 0.52], "notes_on_hse06": ["At 4 of the 6 sites it lies within the valence band."]}, {"from_charge": "+2", "to_charge": "+1", "above_valence_edge_in_hse06_ev": {"mean": 2.83, "standard_deviation": 0.16, "sites": 4}, "below_conduction_edge_in_hse06_ev": {"mean": -0.18, "standard_deviation": 0.18, "sites": 4}, "above_valence_edge_by_site_in_hse06_ev": [null, 2.6, 2.92, 2.88, 2.91, null], "notes_on_hse06": ["At 2 of the 6 sites there is no value, as a carrier lay away from the defect, the orbital nearest the gap wasn't the defect's, the changed state wasn't found on it, or a calculation failed. The mean leaves such sites out.", "At 3 of the 6 sites it lies within the conduction band."]}, {"from_charge": "+1", "to_charge": "+2", "above_valence_edge_in_hse06_ev": {"mean": 1.23, "standard_deviation": 0.4, "sites": 6}, "below_conduction_edge_in_hse06_ev": {"mean": 1.46, "standard_deviation": 0.4, "sites": 6}, "above_valence_edge_by_site_in_hse06_ev": [0.8, 0.94, 1.25, 1.19, 1.23, 1.96]}, {"from_charge": "0", "to_charge": "+1", "above_valence_edge_in_hse06_ev": {"mean": 1.74, "standard_deviation": 0.42, "sites": 5}, "below_conduction_edge_in_hse06_ev": {"mean": 0.99, "standard_deviation": 0.46, "sites": 5}, "above_valence_edge_by_site_in_hse06_ev": [2.07, 2.05, 1.92, 1.56, null, 1.09], "notes_on_hse06": ["At 1 of the 6 sites there is no value, as a carrier lay away from the defect, the orbital nearest the gap wasn't the defect's, the changed state wasn't found on it, or a calculation failed. The mean leaves such sites out."]}, {"from_charge": "−1", "to_charge": "0", "above_valence_edge_in_hse06_ev": {"mean": 2.96, "standard_deviation": 0.31, "sites": 4}, "below_conduction_edge_in_hse06_ev": {"mean": -0.24, "standard_deviation": 0.38, "sites": 4}, "above_valence_edge_by_site_in_hse06_ev": [2.91, 3.35, 2.96, 2.61, null, null], "notes_on_hse06": ["At 3 of the 6 sites it lies within the conduction band.", "At 2 of the 6 sites there is no value, as a carrier lay away from the defect, the orbital nearest the gap wasn't the defect's, the changed state wasn't found on it, or a calculation failed. The mean leaves such sites out."]}], "u_by_charge_in_hse06_ev": {"+2": {"mean": 1.18, "standard_deviation": 0.32, "sites": 6}, "+1": {"mean": 1.02, "standard_deviation": 0.43, "sites": 5}, "0": {"mean": 0.64, "standard_deviation": 0.51, "sites": 4}}, "states_in_hse06": [{"charge": "+3", "sites_by_where_its_carriers_lie": {"on or beside the defect": 6}, "sites_where_it_is_the_lowest_of_the_charges_tried_somewhere_in_the_gap": 6, "sites_by_unpaired_electrons": {"0": 3, "2": 3}, "sites_by_element_with_most_spin": {"Os": 3}, "spin_on_the_added_Os_where_the_state_has_unpaired_electrons": {"mean": 1.27, "standard_deviation": 0.02, "sites": 3}, "bonds_of_the_added_Os": {"O": {"mean_number": 6.0, "mean_length_angstrom": 1.93}}, "formation_energy_in_r2scan_ev": {"mean": -0.08, "standard_deviation": 0.58, "sites": 6}}, {"charge": "+2", "sites_by_where_its_carriers_lie": {"on or beside the defect": 6}, "sites_where_it_is_the_lowest_of_the_charges_tried_somewhere_in_the_gap": 6, "sites_by_unpaired_electrons": {"3": 5, "1": 1}, "sites_by_element_with_most_spin": {"Os": 6}, "spin_on_the_added_Os_where_the_state_has_unpaired_electrons": {"mean": 1.78, "standard_deviation": 0.55, "sites": 6}, "bonds_of_the_added_Os": {"O": {"mean_number": 6.0, "mean_length_angstrom": 1.97}}, "formation_energy_in_r2scan_ev": {"mean": 0.23, "standard_deviation": 0.42, "sites": 6}}, {"charge": "+1", "sites_by_where_its_carriers_lie": {"on or beside the defect": 6}, "sites_where_it_is_the_lowest_of_the_charges_tried_somewhere_in_the_gap": 6, "sites_by_unpaired_electrons": {"2": 6}, "sites_by_element_with_most_spin": {"Os": 6}, "spin_on_the_added_Os_where_the_state_has_unpaired_electrons": {"mean": 1.43, "standard_deviation": 0.04, "sites": 6}, "bonds_of_the_added_Os": {"O": {"mean_number": 6.0, "mean_length_angstrom": 2.02}}, "formation_energy_in_r2scan_ev": {"mean": 1.59, "standard_deviation": 0.26, "sites": 6}}, {"charge": "0", "sites_by_where_its_carriers_lie": {"on or beside the defect": 5, "some spread over the cell": 1}, "sites_where_it_is_the_lowest_of_the_charges_tried_somewhere_in_the_gap": 0, "sites_by_unpaired_electrons": {"1": 4, "3": 1}, "sites_by_element_with_most_spin": {"Os": 5}, "spin_on_the_added_Os_where_the_state_has_unpaired_electrons": {"mean": 1.09, "standard_deviation": 0.67, "sites": 5}, "bonds_of_the_added_Os": {"O": {"mean_number": 5.4, "mean_length_angstrom": 2.06}, "Zn": {"mean_number": 0.2, "mean_length_angstrom": 2.67}}, "formation_energy_in_r2scan_ev": {"mean": 3.82, "standard_deviation": 0.13, "sites": 4}}, {"charge": "−1", "sites_by_where_its_carriers_lie": {"on or beside the defect": 4, "some spread over the cell": 2}, "sites_where_it_is_the_lowest_of_the_charges_tried_somewhere_in_the_gap": 0, "sites_by_unpaired_electrons": {"0": 4}, "bonds_of_the_added_Os": {"O": {"mean_number": 5.8, "mean_length_angstrom": 2.14}, "Zn": {"mean_number": 0.2, "mean_length_angstrom": 2.59}}, "formation_energy_in_r2scan_ev": {"mean": 6.5, "standard_deviation": 0.12, "sites": 4}}], "film": {"cells": 6, "atoms_in_a_cell": {"Ga": 15, "In": 15, "O": 60, "Zn": 15}, "atoms_of_all_its_cells_by_number_of_bonds_in_r2scan": {"Ga": {"4": 48, "5": 37, "6": 5}, "In": {"5": 43, "6": 47}, "O": {"2": 1, "3": 147, "4": 210, "5": 2}, "Zn": {"3": 1, "4": 60, "5": 28, "6": 1}}, "density_in_r2scan_rvv10_g_per_cm3": 6.09, "static_dielectric_constant_in_r2scan": 12.78, "electronic_dielectric_constant_in_r2scan": 4.14, "gap_in_hse06_ev": 2.69, "gap_in_r2scan_ev": 1.5, "cells_found_to_trap_one_hole_stably_with_nothing_added_in_hse06": "6 of 6", "level_of_that_hole_above_valence_edge_in_hse06_ev": {"mean": 0.62, "standard_deviation": 0.11, "sites": 6}, "cells_found_to_trap_one_electron_stably_with_nothing_added_in_hse06": "0 of 6"}, "run_times": ["a batch of r²SCAN relaxations in our DFT code, 133 runs (105 atoms): 16 to 952 s each on 16 vCPUs (AMD EPYC, Intel Xeon).", "a batch of r²SCAN single points in our DFT code, 6 runs (105 atoms): 10 to 14 s each on 16 vCPUs (AMD EPYC).", "a batch of HSE06 relaxations in our DFT code, 49 runs (105 atoms): 76 to 1,831 s each on 16 vCPUs (AMD EPYC).", "a batch of HSE06 single points in our DFT code, 12 runs (105 atoms): 35 to 1,711 s each on 16 vCPUs (AMD EPYC)."]}